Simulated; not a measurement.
{"formula": "ScMgZr2C", "space_group": "P4/mmm", "property": "electric field gradients and quadrupole couplings", "method": {"name": "r²SCAN", "program": "dft", "known_error": "In our tests on 74 crystals, 83 quadrupole couplings of various elements lay typically 10% from the measured ones, and within 25% four times in five, though small ones can be far off."}, "notes": ["The gradients are for atoms at rest. Vzz is the tensor's principal value of largest size. A coupling is the size of eQVzz/h, for the isotope's tabulated quadrupole moment Q (Stone, IAEA, INDC(NDS)-0833, 2021)."], "caution": "Some of these results are doubtful; see the notes after them.", "values": {"sites": {"Sc": {"Vzz_1e21_V_per_m2": -8.31, "asymmetry": 0.0, "Vzz_axis": "along c (towards a neighbouring C)", "isotope": "45Sc", "quadrupole_coupling_size_MHz": 44.2, "highest_NQR_line_MHz": 9.47}, "Mg": {"Vzz_1e21_V_per_m2": -0.04, "asymmetry": 0.0, "isotope": "25Mg", "quadrupole_coupling_size_MHz": 0.212, "highest_NQR_line_MHz": 0.064}, "Zr": {"Vzz_1e21_V_per_m2": -22.6, "asymmetry": 0.15, "isotope": "91Zr", "quadrupole_coupling_size_MHz": 96.3, "highest_NQR_line_MHz": 28.8}, "C": {"Vzz_1e21_V_per_m2": 0.61, "asymmetry": 0.0}}}, "structure": {"cell": {"a": 4.607, "c": 4.573}, "sites": [["Sc", "1a", 0, 0, 0], ["Mg", "1c", 0.5, 0.5, 0], ["Zr", "2e", 0, 0.5, 0.5], ["C", "1b", 0, 0, 0.5]], "relaxed_in": "r²SCAN", "starting_structure": "a calculated one from the Alexandria database"}, "ground_state": {"method": "r²SCAN", "program": "dft", "energy_above_hull_meV_per_atom": 61, "magnetic_order": "none"}, "notes_on_the_results": {"notes": ["At Mg, Zr and C, a coarser mesh of k-points may change the gradient by up to a quarter, or by 0.04 × 10²¹ V/m² where it is small."]}, "run_times": {"this_property": ["r²SCAN single point with electric field gradients, 2 runs (5 atoms): 13 s (1,936 k-points) and 20 s (3,888 k-points) on 4 vCPUs (AMD EPYC)."]}}